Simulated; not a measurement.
{"formula": "Na2PaSnTe4", "space_group": "P2/m", "property": "relaxed structure and formation energy", "method": {"name": "r²SCAN+rVV10", "program": "dft", "known_error": "On compounds of Pa to Cm in our tests, with or without rVV10, it missed over 50 measured formation enthalpies by 0.07 to 0.08 eV per atom and 147 volumes by 2.2% on average. Its competing phases and elements may have used any of our builds. Put on one zero, their energies agreed within 0.13 meV per atom in nine of ten, but about one magnetic run in fifty ended in another state."}, "notes": ["A learned potential took the relaxation's first steps, and DFT finished it. No distortion of lower symmetry was looked for, except any that an order of spins or orbitals brings, so the crystal may be unstable against one.", "The values with spin–orbit coupling rest on a further run, with no atom moved and the spins started along c. All the others leave it out. With Pa to Cm we haven't tested the coupling's effect on the formation energy against measurement, and it can differ much between functionals and between programs.", "The hull is built from a list of measured and predicted phases of these elements, in the same method. Most of those were relaxed by a learned potential and then loosely by DFT, which in a few left the potential's cell as it was.", "In our tests the cohesive energies of Th to Cm missed by up to 1 eV per atom.", "A label such as Na1 counts that element's sites, in the structure's order.", "Our list of phases has no other structure of this formula, so none was compared.", "Few compounds of Pa have been made, so a missing competing phase is likelier than usual.", "A partly filled 5f shell has several states in r²SCAN, and a calculation can end in one that is up to 0.1 eV per atom above the lowest, with another gap and another ranking of the magnetic orders. In our tests, r²SCAN's volumes for metals with moments on uranium, plutonium or americium ran from 6% too small to 15% too large.", "Protactinium has no stable isotope, so this crystal is radioactive.", "r²SCAN+rVV10 can choose the wrong magnetic order, or give one to a crystal that really has none."], "caution": "Some of these results are doubtful; see the notes after them.", "values": {"formation_energy_eV_per_atom": -0.917, "energy_above_hull_meV_per_atom": 27, "cohesive_energy_eV_per_atom": 3.74, "band_gap_eV": 0.09, "gap_is_direct": false, "least_direct_gap_eV": 0.16, "density_g_per_cm3": 5.85, "volume_Å3_per_atom": 32.14, "magnetic_order": "ferromagnetic", "kind_of_order_is_decided_in_this_method": false, "net_moment_μB_per_formula_unit": 1.0, "formation_energy_with_spin_orbit_eV_per_atom": -0.912, "band_gap_with_spin_orbit_eV": 0.0, "dimensions_of_bonding": 3, "is_polar": false, "nearest_neighbours_Å": {"Pa–Te": 3.05, "Sn–Te": 3.15, "Na–Te": 3.21}, "neighbours": {"Na1": "6 Te at 3.21 Å [NaTe₆ octahedron]", "Na2": "6 Te (4 at 3.25 and 2 at 3.30 Å) [NaTe₆ octahedron, angles 86 to 94°]", "Pa": "6 Te (2 at 3.05 and 4 at 3.12 Å) [PaTe₆ octahedron]", "Sn": "6 Te (2 at 3.15 and 4 at 3.16 Å) [SnTe₆ octahedron, angles 86 to 94°]", "Te1": "2 Pa at 3.12 Å, 1 Sn at 3.15 Å and 3 Na (1 at 3.21 and 2 at 3.25 Å)", "Te2": "1 Pa at 3.05 Å, 2 Sn at 3.16 Å and 3 Na (2 at 3.21 and 1 at 3.30 Å)"}, "lowest_mixture_of_other_formulas": [{"formula": "Na2PaTe3", "space_group": "C2/m", "share_of_atoms": 0.75, "formation_energy_eV_per_atom": -1.164, "structure_is_from": "Alexandria"}, {"formula": "SnTe", "space_group": "Fm-3m", "share_of_atoms": 0.25, "formation_energy_eV_per_atom": -0.283, "structure_is_from": "the Materials Project"}], "energy_above_that_mixture_meV_per_atom": 27}, "structure": {"cell": {"a": 7.722, "b": 4.443, "c": 7.911, "beta": 108.65}, "sites": [["Na", "1a", 0, 0, 0], ["Na", "1f", 0, 0.5, 0.5], ["Pa", "1e", 0.5, 0.5, 0], ["Sn", "1g", 0.5, 0, 0.5], ["Te", "2m", 0.2623, 0, 0.7574], ["Te", "2n", 0.2639, 0.5, 0.2444]], "relaxed_in": "r²SCAN+rVV10", "before_relaxation": {"source": "a calculated one from the Alexandria database", "space_group": "P2/m", "cell": {"a": 7.835, "b": 4.495, "c": 7.976, "beta": 108.72}, "sites": [["Na", "1a", 0, 0, 0], ["Na", "1f", 0, 0.5, 0.5], ["Pa", "1e", 0.5, 0.5, 0], ["Sn", "1g", 0.5, 0, 0.5], ["Te", "2m", 0.2681, 0, 0.7618], ["Te", "2n", 0.2668, 0.5, 0.2435]]}}, "notes_on_the_results": {"notes": ["Another state ties with parallel spins, which are shown by convention.", "Through its 6 Te, Na1 shares edges with 6 Na, 4 Pa and 2 Sn, and corners with 6 Sn. Through its 6 Te, Na2 shares edges with 6 Na, 2 Pa and 4 Sn, and corners with 6 Pa. Through its 6 Te, Pa shares edges with 6 Na, 2 Pa and 4 Sn, and corners with 6 Na. Through its 6 Te, Sn shares edges with 6 Na, 4 Pa and 2 Sn, and corners with 6 Na.", "The formation energy is relative to bcc Na, tetragonal Pa, grey Sn and trigonal Te.", "The moments on protactinium are the spins alone, without the orbital moment, which opposes the spin and is usually as large or larger. The real moments on protactinium, and their order, may be quite different, and in many such metals they vanish.", "The magnetic order is undecided, since the lowest states are too close to rank with confidence.", "The band gap is indirect, from the zone-boundary point k = (0.5, 0, −0.5) to Γ. Both edges of the gap belong to the majority spin. The least direct gap within one spin lies at the zone-boundary point k = (0.5, 0, −0.5). Here k is in the reciprocal axes of the conventional cell.", "With spin–orbit coupling it has no gap, as the valence and conduction bands, of both spins together, overlap by at least 0.04 eV.", "In r²SCAN+rVV10, a gap as narrow as this crystal's is often half the real one, or less."]}, "run_times": {"relaxation_and_ground_state": ["The learned potential PET-MAD, first guess at the structure, which DFT may not use (8 atoms): 9 s on 4 vCPUs (AMD EPYC).", "r²SCAN+rVV10 single point (8 atoms, 36 k-points, spin-polarised): 1.9 min on 4 vCPUs (Intel Xeon).", "r²SCAN+rVV10 single point, 5 runs (spin-polarised, light settings): from 48 s (8 atoms, 200 k-points) to 2.0 min (16 atoms, 100 k-points) on 16 vCPUs (Intel Xeon), summing to 7.0 min.", "r²SCAN+rVV10 relaxation (8 atoms, 144 k-points, spin-polarised, 5 steps): 26 s on 16 vCPUs (AMD EPYC).", "r²SCAN+rVV10 single point (8 atoms, 168 k-points, light settings): 23 s on 4 vCPUs (Intel Xeon).", "r²SCAN+rVV10 single point, 14 runs (spin-polarised): from 10 s (16 atoms, 84 k-points, light settings) to 2.2 min (16 atoms, 196 k-points) on 16 vCPUs, summing to 8.9 min.", "r²SCAN+rVV10 single point with band energies, 3 runs (8 atoms, 392 k-points, spin-polarised): from 20 s (bands at 49 k-points) to 57 s (bands at 267 k-points) on 16 vCPUs, summing to 1.7 min.", "r²SCAN+rVV10 single point with band energies (8 atoms, 120 k-points, bands at 16 k-points, spin-polarised): 71 s on 16 vCPUs (Intel Xeon).", "r²SCAN+rVV10+SOC single point with band energies (8 atoms, 120 k-points, bands at 16 k-points): 35 s on 16 vCPUs (Intel Xeon).", "Together these used 5.5 vCPU-hours."]}}